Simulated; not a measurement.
{"subject": "Segregation of Ag to the coincidence interface of Ru(0001) with Ti(0001)", "series": ["Guests at the coincidence interface of Ru(0001) with Ti(0001), in which the guest changes", "Ag at the interfaces of Ru (hcp), in which the other material or the faces that meet changes"], "method": "Plane-wave PAW r²SCAN, at a cutoff of 450 eV, with no spin–orbit coupling, zero-point energy or entropy. The periodic cell has 148 sites and one guest for every 1.01 nm² of the interface, 10.8 Å from its images. Its size is fixed, and its second interface, whose atoms are held, is 12.8 Å away across the Ru. The learned potential PET-MAD proposed forms at the interface from 27 starts. r²SCAN relaxed 8 of those forms, mostly the likeliest to be lowest. The perfect crystal, in a cell of 96 sites, was searched likewise. The starts had the guest both on sites and in holes, and an atom that it replaces goes to the perfect crystal. A guest beside a vacancy wasn't tried, and a large one may lie lower there. Nor was it tried on the sites of the Ti or inside that, where it may lie lower. Relaxations ran to 0.015 eV/Å, looser than the program's default, on 4 k-points with a Gaussian smearing of 0.25 eV. Each energy is a single point on 25 k-points, at a smearing of 0.15 eV, with a search for lower electronic states, extrapolated to no smearing. In those the program solves a few k-points and interpolates to the rest, which isn't its default, and the search's trials take a coarser mesh. The other cells' meshes are about as dense. The other methods are such single points on r²SCAN's lowest structures, scaled to their own volume of Ru: PBEsol (360 eV, lengths × 0.9954) and RPBE (360 eV, lengths × 1.0116). Neighbours are an element's atoms up to 1.25 times as far as its nearest. A Bader charge is left out where the program warned that the basins are ill-defined. A segregation energy is a form's energy less that of the guest's lowest form in the perfect crystal, so a negative one means that the interface binds it. Whether the guest would dissolve or precipitate isn't tested.", "known_errors": "In our tests on 6 cases at interfaces, twice the area moved the lowest segregation energy by 0.04 eV on average (8% of the mean size, and at most 0.11 eV), and the change in the work of separation by 0.07 eV on average (8% of the mean size, and at most 0.18 eV). Harder searches on other potentials found a form over 0.05 eV lower, in the bulk or at the interface, in none of 20 random cases, and on the faces in 4 of 20. None of those tests had a compound wire or SiO2. ", "lab_check": "Too few measurements could be compared to pass or fail our segregation energies at interfaces. Against the only one, a loosely measured enthalpy at Al's interface with Al₂O₃, r²SCAN bound the guest too weakly, by 57% of the measured size.", "clean_interface": {"method": "r²SCAN", "surface_cells_of_wire_and_partner": [16, 13], "angle_between_their_shortest_lattice_vectors_deg": 13.9, "wire_strain_percent": 0, "partner_principal_strains_percent": [2.2, 2.2], "wire_thickness_A": 12.8, "partner_thickness_A": 9.0, "wire_atoms_in_a_full_layer": 16, "wire_atoms_added_at_the_interface": 0, "wires_outer_layers": [{"atoms": 16, "spacing_from_the_partners_first_layer_A": 2.14}], "pairs_across_the_interface": {"Ru-Ti": {"shortest_A": 2.32, "within_3.67_A": {"pairs_per_nm2": 53.3, "mean_A": 2.91}}}, "work_of_separation_J_m2": 5.01, "work_of_parting_one_layer_within_the_wire_J_m2": 4.37, "found_by": "learned potentials' searches over translations and the number of the wire's atoms, with the lowest forms relaxed in r²SCAN. The orientation and termination were chosen, and the interface was kept sharp."}, "doubts": ["Some of these results are doubtful; see the notes after them."], "in_the_perfect_crystal": [{"form": "in place of Ru", "r²SCAN": {"site_without_the_guest": {"neighbours": "12 Ru at a mean 2.67 Å", "Voronoi_volume_A3": 13.5}, "guest_to_neighbours_A": {"Ru": [2.69, 2.69, 2.69, 2.7, 2.7, 2.7, 2.74, 2.74, 2.74, 2.74, 2.74, 2.74]}, "guest_Voronoi_volume_A3": 14.2, "largest_move_of_the_host_A": 0.06, "guest_Bader_charge_e": -0.12, "guest_Hirshfeld_moment_muB": 0.0}, "PBEsol": {"guest_Hirshfeld_moment_muB": 0.0}, "RPBE": {"guest_Hirshfeld_moment_muB": 0.0}}], "at_the_interface": [{"form": "in place of Ru, 1.1 Å from the plane", "such_places_per_nm2": 0.99, "r²SCAN": {"site_without_the_guest": {"neighbours": "9 Ru at a mean 2.69 Å and 3 Ti at a mean 2.73 Å", "Voronoi_volume_A3": 13.9}, "guest_to_neighbours_A": {"Ru": [2.73, 2.73, 2.74, 2.75, 2.75, 2.75, 2.78, 2.78, 2.78], "Ti": [2.76, 2.76, 2.76]}, "guest_Voronoi_volume_A3": 14.8, "largest_move_of_the_host_A": 0.09, "guest_Hirshfeld_moment_muB": 0.0}, "PBEsol": {"guest_Hirshfeld_moment_muB": 0.0}, "RPBE": {"guest_Hirshfeld_moment_muB": 0.0}}, {"form": "in place of Ru, 1.1 Å from the plane", "such_places_per_nm2": 2.96, "r²SCAN": {"site_without_the_guest": {"neighbours": "3 Ti at a mean 2.77 Å and 9 Ru at a mean 2.69 Å", "Voronoi_volume_A3": 13.9}, "guest_to_neighbours_A": {"Ru": [2.69, 2.72, 2.73, 2.73, 2.74, 2.76, 2.77, 2.77, 2.81], "Ti": [2.71, 2.74, 2.93]}, "guest_Voronoi_volume_A3": 14.8, "guest_Hirshfeld_moment_muB": 0.0}}, {"form": "in place of Ru, 1.1 Å from the plane", "such_places_per_nm2": 2.96, "r²SCAN": {"site_without_the_guest": {"neighbours": "2 Ti at a mean 2.61 Å and 9 Ru at a mean 2.70 Å", "Voronoi_volume_A3": 14.0}, "guest_to_neighbours_A": {"Ti": [2.59, 2.81, 3.08], "Ru": [2.7, 2.71, 2.75, 2.75, 2.76, 2.78, 2.78, 2.79, 2.79]}, "guest_Voronoi_volume_A3": 15.0, "largest_move_of_the_host_A": 0.15, "guest_Hirshfeld_moment_muB": 0.0}}, {"form": "in place of Ru, 1.0 Å from the plane", "such_places_per_nm2": 2.96, "r²SCAN": {"site_without_the_guest": {"neighbours": "2 Ti at a mean 2.61 Å and 9 Ru at a mean 2.70 Å", "Voronoi_volume_A3": 14.0}, "guest_to_neighbours_A": {"Ti": [2.6, 2.8, 3.1], "Ru": [2.71, 2.73, 2.73, 2.74, 2.76, 2.78, 2.78, 2.8, 2.83]}, "guest_Voronoi_volume_A3": 15.1, "largest_move_of_the_host_A": 0.18, "guest_Hirshfeld_moment_muB": 0.0}}, {"form": "in place of Ru, 1.1 Å from the plane (the roomiest site)", "such_places_per_nm2": 2.96, "r²SCAN": {"site_without_the_guest": {"neighbours": "1 Ti at a mean 2.32 Å and 9 Ru at a mean 2.68 Å", "Voronoi_volume_A3": 14.0}, "guest_to_neighbours_A": {"Ti": [2.47], "Ru": [2.68, 2.71, 2.72, 2.73, 2.73, 2.75, 2.78, 2.78, 2.81]}, "guest_Voronoi_volume_A3": 15.2, "largest_move_of_the_host_A": 0.22, "guest_Hirshfeld_moment_muB": 0.0}}, {"form": "in place of Ru, 1.1 Å from the plane", "such_places_per_nm2": 2.96, "r²SCAN": {"site_without_the_guest": {"neighbours": "1 Ti at a mean 2.38 Å and 9 Ru at a mean 2.69 Å", "Voronoi_volume_A3": 14.0}, "guest_to_neighbours_A": {"Ti": [2.54, 2.96, 3.07], "Ru": [2.68, 2.71, 2.73, 2.73, 2.74, 2.77, 2.81, 2.81, 2.81]}, "guest_Voronoi_volume_A3": 15.0, "largest_move_of_the_host_A": 0.21, "guest_Hirshfeld_moment_muB": 0.0}}, {"form": "in place of Ru, 3.3 Å from the plane (the tightest site)", "such_places_per_nm2": 0.99, "r²SCAN": {"site_without_the_guest": {"neighbours": "12 Ru at a mean 2.66 Å", "Voronoi_volume_A3": 13.4}, "guest_to_neighbours_A": {"Ru": [2.68, 2.68, 2.68, 2.69, 2.69, 2.7, 2.73, 2.73, 2.73, 2.75, 2.76, 2.76]}, "guest_Voronoi_volume_A3": 14.1, "largest_move_of_the_host_A": 0.09, "guest_Bader_charge_e": -0.09, "guest_Hirshfeld_moment_muB": 0.0}}], "cohesion": {"method": "The cell is parted between its two materials by 13 Å of vacuum, with a dipole correction, and relaxed. The change in the work of separation is the guest's energy on the faces less that in its lowest form at the interface (Rice and Wang's measure), so a positive one strengthens it and a negative one embrittles it. This is ideal brittle parting, with no plasticity, and it matters only as far as the guest gathers there. r²SCAN relaxed 8 of the potential's forms on the faces. The two materials stay joined at the cell's second interface.", "lab_check": "This sort missed its lab check, of the sign of a guest's effect on adhesion. With the guest in the lowest form that counted on either face, r²SCAN (in some cases r²SCAN+rVV10) had the right sign in 12 of 13 cases where it lowers a measured adhesion, and in 6 of 11 where it raises one (3 of 11 before we found values on oxides' faces unsound, and stopped counting them). With the guest kept on the wire's face those were 9 of 13 and 9 of 11. Most of the measurements are loose, and a bare face can be far more reactive than a real one.", "doubts": ["Some of these results are doubtful; see the notes after them."], "with_the_guest_on_the_face_of_the_wire": {"form": "added, 2.2 Å beyond the outermost plane of the face of Ru", "r²SCAN": {"guest_to_neighbours_A": {"Ru": [2.74, 2.74, 2.74]}, "largest_move_of_the_host_A": 0.02, "guest_Bader_charge_e": 0.03, "guest_Hirshfeld_moment_muB": 0.0, "change_in_work_function_eV": -0.46, "segregation_energy_eV": -1.92}, "PBEsol": {"guest_Hirshfeld_moment_muB": 0.0}, "RPBE": {"guest_Hirshfeld_moment_muB": 0.0}, "change_in_work_of_separation_eV_per_guest": {"r²SCAN": -1.14, "PBEsol": -0.98, "RPBE": -1.36}, "at_this_coverage": {"r²SCAN": {"J_m2": -0.18, "percent_of_the_clean_work": -3.6}}, "agreement": "The methods agree on the sign. In r²SCAN, PBEsol and RPBE it lowers the work of this parting, which isn't the easiest. They span 0.38 eV, or 28% of the largest."}, "with_the_guest_on_the_face_of_the_other_material": {"form": "added, 2.1 Å beyond the outermost plane of the face of Ti", "r²SCAN": {"guest_to_neighbours_A": {"Ti": [2.74, 2.74, 2.75]}, "largest_move_of_the_host_A": 0.06, "guest_Hirshfeld_moment_muB": 0.18, "change_in_work_function_eV": -0.09, "segregation_energy_eV": -2.04}, "PBEsol": {"guest_Hirshfeld_moment_muB": 0.01}, "RPBE": {"guest_Hirshfeld_moment_muB": 0.12}, "change_in_work_of_separation_eV_per_guest": {"r²SCAN": -1.25}, "at_this_coverage": {"r²SCAN": {"J_m2": -0.2, "percent_of_the_clean_work": -3.9}}}, "notes_on_the_results": {"doubts": ["In r²SCAN, PBEsol and RPBE, on the faces, the cell without the guest is magnetic, and the guest can change its moments.", "The clean Ru parts more easily within itself, so this isn't where the joint would break, and its own atoms may also gain by staying on the other face."]}}, "structure": {"about": "The lowest form at the interface, relaxed in r²SCAN, in Å, from the guest outwards. The interface is normal to z.", "cell": [[10.817, 0.0, 0.0], [-5.408, 9.368, 0.0], [-5.408, 3.123, 21.861]], "atoms": "Ag 0.00 0.00 0.00; Ru 1.29 2.41 -0.06; Ru -2.73 -0.08 -0.06; Ru 1.44 -2.33 -0.06; Ru -0.02 1.57 -2.26; Ru 1.37 -0.77 -2.26; Ru -1.35 -0.80 -2.26; Ti 1.66 -0.55 2.13; Ti -0.35 1.72 2.13; Ti -1.32 -1.16 2.13; Ru -1.35 -2.43 -0.02; Ru -1.42 2.39 -0.02; Ru 2.78 0.04 -0.02; Ru 2.68 1.57 -2.20; Ru -2.70 1.54 -2.20; Ru 0.02 -3.11 -2.20; Ti 0.74 -3.39 2.02; Ti 2.56 2.34 2.03; Ti -3.31 1.05 2.03; Ru 0.00 0.00 -4.35; Ti 0.40 -1.70 4.36; Ti 1.27 1.20 4.36; Ti -1.68 0.50 4.36; Ru 1.33 3.90 -2.26; Ru -4.05 -0.80 -2.26; Ru 2.71 -3.11 -2.26; Ru 4.06 -0.76 -2.26; Ru -1.38 3.89 -2.26; Ru -2.68 -3.14 -2.26; Ru -4.08 2.36 -0.07; Ru 4.13 -2.27 -0.15; Ti 4.48 0.19 2.08; Ti -2.08 -3.97 2.08; Ti -2.40 3.79 2.08; Ti 3.61 -2.75 2.07; Ti 0.57 4.51 2.07; Ti -4.20 -1.76 2.07; Ru 1.35 2.34 -4.35; Ru 1.35 -2.34 -4.35; Ru -2.70 0.00 -4.35; Ru 2.71 0.01 -4.35; Ru -1.36 2.34 -4.35; Ru -1.34 -2.35 -4.35; Ru 2.67 4.62 -0.09; Ru -5.33 0.00 -0.09; Ru 2.67 -4.62 -0.09; Ti 3.35 -0.98 4.38; Ti -0.83 3.39 4.38; Ti -2.53 -2.41 4.37; Ru -5.41 1.56 -2.23; Ru -4.05 3.90 -2.23; Ti 2.44 -3.85 4.36; Ti 2.11 4.04 4.36; Ti -4.56 -0.19 4.36; Ti -3.72 2.66 4.39; Ru 4.05 2.34 -4.34; Ru -4.05 2.34 -4.34; Ru 0.00 -4.68 -4.34; Ru 4.05 -2.33 -4.37; Ti -5.41 3.12 2.14; Ru 5.41 -3.12 -2.28; Ru 0.00 1.57 -6.48; Ru 1.35 -0.79 -6.48; Ru -1.37 -0.78 -6.48; Ti 1.66 -0.49 6.68; Ti -0.41 1.69 6.68; Ti -1.26 -1.20 6.68; Ru 2.69 -4.68 -4.35; Ru 5.41 0.01 -4.35; Ru 5.31 -4.66 -0.15; Ru -6.73 2.35 -0.07; Ru -5.41 4.65 -0.07; Ru 2.71 1.56 -6.49; Ru -0.01 -3.13 -6.49; Ru -2.71 1.57 -6.49; Ru 6.79 -2.44 -0.15; Ti 0.82 -3.37 6.67; Ti 2.51 2.40 6.67; Ti -3.33 0.98 6.67; Ti 5.40 -3.12 4.33; Ru 4.06 -0.79 -6.51; Ru 2.70 -3.14 -6.50; Ti 0.45 4.56 6.63; Ti 3.72 -2.68 6.63; Ti -4.18 -1.89 6.63; Ti -2.46 3.86 6.65; Ru -6.76 3.90 -2.23; Ti -6.66 1.89 4.39; Ru 5.40 -4.69 -4.37; Ru 6.77 -2.35 -4.37; Ru 0.00 0.00 -8.56; Ru 5.41 1.56 -6.50; Ru 1.35 -5.47 -6.50; Ti -5.85 4.82 4.39; Ru 2.69 -0.02 -8.60; Ru -1.33 2.34 -8.60; Ru -1.37 -2.33 -8.60; Ru 1.37 2.35 -8.59; Ru 1.35 -2.37 -8.59; Ru -2.73 0.01 -8.59; Ru 5.41 -3.12 -6.50; Ti 1.25 1.13 8.96; Ti 0.34 -1.66 8.96; Ti -1.61 0.52 8.96; Ti -6.25 0.19 6.65; Ti -5.41 3.12 6.69; Ru 6.75 -0.78 -6.50; Ru 4.06 -5.46 -6.51; Ti 3.31 -1.06 8.97; Ti -0.75 3.40 8.97; Ti -2.58 -2.35 8.97; Ru 4.05 2.34 -8.61; Ru 0.00 -4.68 -8.61; Ru -4.06 2.34 -8.61; Ru 4.04 -2.36 -8.63; Ti -4.48 -0.19 8.95; Ti -3.62 2.76 8.95; Ru 5.38 0.00 -8.62; Ru 2.71 -4.70 -8.62; Ru 8.11 -4.69 -4.35; Ru 1.27 -0.86 -10.70; Ru 0.10 1.53 -10.70; Ru -1.38 -0.68 -10.70; Ru 8.10 -3.12 -6.51; Ru 6.77 -5.46 -6.50; Ti 5.40 -3.12 8.89; Ti -3.01 5.58 8.95; Ru 6.75 -2.33 -8.63; Ru 2.74 1.50 -10.76; Ru -0.08 -3.13 -10.76; Ru -2.68 1.63 -10.76; Ru 5.42 -4.69 -8.63; Ti -6.62 1.75 8.95; Ti -7.53 5.31 6.65; Ru 4.00 -0.83 -10.79; Ru 2.66 -3.18 -10.78; Ti -6.00 4.85 8.95; Ru 1.32 -5.47 -10.78; Ru 5.41 1.59 -10.78; Ru 5.40 -3.12 -10.75; Ru 9.46 -5.47 -6.50; Ru 8.12 -4.66 -8.62; Ru 6.73 -0.72 -10.78; Ru 4.12 -5.49 -10.79; Ti -8.74 3.97 8.95; Ru 8.09 -3.05 -10.79; Ru 6.82 -5.47 -10.78; Ru 9.48 -5.49 -10.78"}, "notes_on_the_results": {"doubts": ["Some forms at the interface were set aside, since their host stayed below the clean cell's energy without the guest. So that cell isn't its own lowest form."]}, "run_times": ["relaxations with the learned potential PET-MAD, which propose the guest's sites, 3 runs (96 to 148 atoms): 174 to 329 s each on 16 vCPUs (AMD EPYC).", "r²SCAN relaxation, 15 runs (96 to 149 atoms): 79 to 2,524 s each on 8 vCPUs (AMD EPYC, AMD EPYC 9755, Intel Xeon).", "r²SCAN single point, with a search for lower electronic states, in the DFT code, 2 runs (96 atoms): 659 to 938 s each on 8 vCPUs (AMD EPYC).", "PBEsol stresses of the perfect crystal, for its lattice, in the DFT code (2 atoms): 13 s on 16 vCPUs (AMD EPYC).", "PBEsol single point, with a search for lower electronic states, in the DFT code, 2 runs (96 atoms): 295 to 612 s each on 8 vCPUs (AMD EPYC).", "RPBE stresses of the perfect crystal, for its lattice, in the DFT code (2 atoms): 13 s on 16 vCPUs (AMD EPYC).", "RPBE single point, with a search for lower electronic states, in the DFT code, 2 runs (96 atoms): 255 to 512 s each on 8 vCPUs (AMD EPYC).", "r²SCAN single point, with a search for lower electronic states, in the DFT code (148 atoms): 1,626 s on 16 vCPUs (Intel Xeon).", "r²SCAN single point, with a search for lower electronic states, in the DFT code, 11 runs (148 to 149 atoms): 50 to 127 s each on one H100.", "PBEsol single point, with a search for lower electronic states, in the DFT code, 4 runs (148 to 149 atoms): 36 to 50 s each on one H100.", "PBEsol single point, with a search for lower electronic states, in the DFT code (148 atoms): 884 s on 16 vCPUs (Intel Xeon).", "RPBE single point, with a search for lower electronic states, in the DFT code, 4 runs (148 to 149 atoms): 30 to 54 s each on one H100.", "RPBE single point, with a search for lower electronic states, in the DFT code (148 atoms): 2,495 s on 16 vCPUs (Intel Xeon).", "r²SCAN relaxation (148 atoms): 23 s on one H200.", "r²SCAN relaxation, 9 runs (148 to 149 atoms): 24 to 37 s each on one H100.", "r²SCAN single point, with a search for lower electronic states, in the DFT code (148 atoms): 45 s on one H200.", "PBEsol single point, with a search for lower electronic states, in the DFT code (148 atoms): 1,338 s on 32 vCPUs (Intel Xeon).", "RPBE single point, with a search for lower electronic states, in the DFT code (148 atoms): 886 s on 32 vCPUs (Intel Xeon)."]}